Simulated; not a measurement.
{"formula": "Nb3Bi", "space_group": "Pm-3n", "property": "surface energy and work function", "of": {"face": "(1 1 0)", "termination": "half a plane of Bi, with Nb at 0.95 Å beneath it as cut"}, "method": {"name": "r²SCAN on a slab", "program": "dft", "known_error": "In our r²SCAN tests, work functions were 0.2 eV too low on average and up to 0.7 (37 faces of 16 crystals), and five elements' mean surface energies within 21% of measurement; compounds' are untested."}, "notes": ["The surface stress is rough: in our test on one face of a metal, it went from 0.8 to 1.9 N/m with the mesh and the thickness.", "The cut leaves half of one plane on each side, and a face that ends in a whole plane can have very different values.", "The slab is bare and stoichiometric. A learned potential (PET-OMat) chose its cut and starting positions, from which r²SCAN relaxed it. A reconstruction may have been missed, and no other thickness was tried.", "The values leave out spin–orbit coupling."], "structure": {"cell": {"a": 5.354}, "sites": [["Nb", "6c", 0.25, 0, 0.5], ["Bi", "2a", 0, 0, 0]], "relaxed_in": "r²SCAN", "starting_structure": "a calculated one from the Materials Project", "slab": {"atoms": 24, "thickness_A": 11.4, "surface_cell": {"a": 5.35, "b": 7.57, "gamma": 90.0}}}, "values": {"surface_energy_J_per_m2": 1.84, "work_function_eV": 4.17, "tensile_surface_stress_averaged_over_directions_N_per_m": 3.1, "outer_atoms_move_out_from_slab_middle_A": {"Bi": 0.07}}, "ground_state": {"method": "r²SCAN", "program": "dft", "energy_above_hull_meV_per_atom": 0, "magnetic_order": "none"}, "notes_on_the_results": {"notes": ["The cut breaks 29.6 Nb–Bi (2.99 Å) and 24.7 Nb–Nb (2.68 to 3.28 Å) bonds per nm², for the two new faces together.", "Another cut of this face gives 1.85 J/m², as the mean of its two sides."]}, "run_times": {"this_property": ["The learned potential PET-OMat, first guess at the structure, which DFT may not use (8 atoms): 9 s on 4 vCPUs (AMD EPYC).", "The learned potential PET-OMat, screening and relaxations of candidate slabs, 3 runs (at most 112 atoms): from 39 s (1 face) to 2.3 min (8 faces) on 16 vCPUs, summing to 4.1 min.", "r²SCAN relaxation in a fixed cell (40 atoms, 20 k-points, cell with vacuum, 6 steps): 84 s on 16 vCPUs (Intel Xeon).", "r²SCAN relaxation in a fixed cell (24 atoms, 35 k-points, cell with vacuum, 6 steps): 3.3 min on 4 vCPUs (Intel Xeon Platinum 8175M).", "r²SCAN single point (40 atoms, 48 k-points, cell with vacuum): 90 s on 16 vCPUs (Intel Xeon).", "r²SCAN single point (24 atoms, 88 k-points, cell with vacuum): 86 s on 4 vCPUs (AMD EPYC).", "r²SCAN single point, 7 runs: from 44 s (8 atoms, 1,573 k-points) to 2.4 min (24 atoms, 88 k-points, cell with vacuum) on 4 vCPUs, summing to 10 min.", "r²SCAN relaxation in a fixed cell, 3 runs (cell with vacuum, 6 steps): from 80 s (24 atoms, 35 k-points) to 4.9 min (48 atoms, 25 k-points) on 4 vCPUs, summing to 11 min.", "Together these used 3.6 vCPU-hours.", "These runs were for 5 cuts of its faces together."]}}